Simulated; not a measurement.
{"formula": "La5Y6Sc", "space_group": "C2/m", "property": "Bader charges", "method": {"name": "r²SCAN, with Bader's analysis of the density", "program": "our DFT code", "known_error": "In our tests on over 100 crystals, our DFT code's and VASP's mean charges of an element differed by 0.01 e in the median, and by about 0.3 e at most, in perchlorates, where our DFT code's match a calculation with all the electrons."}, "notes": ["Sites are numbered by element in the order of the structure's list, and are given only where an element's atoms differ by 0.05 e or more.", "A Bader charge is not an oxidation state: in a salt it's usually smaller, and in an alloy it also counts how the atoms share the space.", "Our own script averages the atoms' charges, and gives any maximum of the density on a bond between two like atoms of a non-metal or metalloid to those atoms.", "Electrons between the atoms, as in an electride, count as an atom's unless the density has a maximum there.", "The remaining notes are on the crystal's structure and ground state.", "r²SCAN can give a metal moments that are too large, or that the real one lacks, and can choose the wrong order."], "caution": "The crystal's structure or ground state is in some doubt; see the notes after the results.", "values": {"mean_charges_e": {"La": -0.1, "Y": 0.15, "Sc": -0.36}, "charges_of_unlike_sites_e": {"La1": -0.02, "La2": -0.09, "La3": -0.15}, "mean_basin_volumes_Å3": {"La": 37.7, "Y": 32.5, "Sc": 33.3}, "electrons_outside_the_atoms_per_formula_unit": 0.02}, "structure": {"cell": {"a": 17.949, "b": 7.255, "c": 6.4, "beta": 89.53}, "sites": [["La", "2a", 0, 0, 0], ["La", "4i", 0.1704, 0, 0.6613], ["La", "4i", 0.3377, 0, 0.3194], ["Y", "4h", 0, 0.2471, 0.5], ["Y", "8j", 0.1633, 0.2501, 0.1656], ["Sc", "2b", 0, 0.5, 0]], "relaxed_in": "r²SCAN", "starting_structure": "a calculated one from the Alexandria database"}, "ground_state": {"method": "r²SCAN", "program": "our DFT code", "energy_above_hull_meV_per_atom": 54, "magnetic_order": "antiferromagnetic"}, "notes_on_the_results": {"notes": ["The density has maxima away from the nuclei, whose 0.02 electrons per formula unit belong to no atom.", "The remaining notes are on the crystal's structure and ground state.", "Against the structure on which the magnetic orders were first compared, the lowest one's relaxation strains the crystal by up to 1.7% and shifts atoms by up to 0.07 Å."]}, "run_times": {"this_property": ["Our DFT code, r²SCAN single point with Bader charges (24 atoms, 108 k-points, spin-polarised): 23 min on 16 vCPUs (AMD EPYC)."]}}